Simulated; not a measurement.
{"material": "MgAg2In", "space_group": "Fm-3m (225)", "method": "Plane-wave PAW DFT in our DFT code, on a perfect, fully ordered crystal, which may really be disordered, or stable only at another pressure or temperature. The main method, r²SCAN, relaxed it at 0 K within its space group, and searched its primitive cell for a lower electronic or magnetic state. Its Fermi surface is in r²SCAN, PBEsol, LAK (the meta-GGA of Lebeda, Aschebrock and Kümmel), HSE06 and r²SCAN with spin–orbit coupling, all from that structure and any moments, with no further search. Spin–orbit coupling is left out unless it's named. The interpolated bands were cut into sheets at a row of energies, for a thermal mean at 295 K, and Chambers's formula was summed over the electrons' semiclassical orbits on them, without magnetic breakdown. Except in any section on phonons, the scattering isn't calculated. Every state is assumed to have either the same mean free path λ or the same relaxation time, whose size then cancels from the weak-field Hall coefficient. In r²SCAN and r²SCAN with spin–orbit coupling the sheets are the program's coarser ones, since the run with the usual ones failed. The Hall tensors for assumed scattering in r²SCAN and r²SCAN with spin–orbit coupling, at 295 K, and any bands' parts of them, come instead from further runs, in which our own code summed the weak-field limit of Chambers's formula over the sheets' triangles, with no orbits. Those sheets were cut at the usual accuracy, though in r²SCAN and r²SCAN with spin–orbit coupling without the program's optional refinement.", "definitions": "The Hall tensor R is that of E = (R B) × J, and is negative for electrons. Its mean is a third of its trace. The Hall density is 1/|eR|, from that mean, and counts the carriers only for a single round pocket. ρλ is the resistivity times an equal path, and its mean is that of the mean conductivity. The Hall mobility is the size of the mean R over the mean resistivity, so in an anisotropic metal it mixes directions. It's left out where the anisotropy is extreme, or puts it above the mobility for every choice of axes. The ballistic conductance is per area of the named plane. x lies along a, y in the plane of a and b, and z at right angles to both.", "tests": "Our tests, as shares of a Hall tensor's largest component (or of 0.5e-10 m³/C, if that is more), for assumed scattering: in the main method, finer meshes and sheets moved about 4,000 metals' tensors at 0 K by a median 0.3%, about one in 100 by over 10%, and the worst by 56%. Our own sum over the triangles stands in for the orbits where the usual sheets failed, where ρλ differs over tenfold between directions, or where the tensors at 0 and 295 K lie very far apart. In PBEsol, VASP with BoltzTraP2 repeated 131 cells of up to 8 atoms within a median 2.5% for equal paths and 5% for equal times, though a tenth were over about 20% off, and the worst 73%. The finer settings moved the mean transverse magnetoresistance at 100 T nm by a median 0.3% of itself and up to 20%, where it's over 0.001%. HSE06's k-mesh is twice as coarse as the others', and neither it nor the phonons' meshes were tested.", "lab_check": "Our Hall coefficients missed their lab check, which was fixed beforehand for equal paths. In 15 nonmagnetic compounds at room temperature, two of them silicides and none an aluminide, the main method's differed from the measured ones by a median 59%, with one sign wrong, and 5 of 14 elements' signs were wrong too. For equal times the compounds' differed by 57%, with no sign wrong. With the phonons' own scattering they differed by 39%, with no sign wrong, in the 14 that gave a value. Most of the measurements are of films or were read off figures, and three doubtful ones were left out. Other studies of three of our worst misses, which we looked for only afterwards, differ from those used by up to tenfold and lie nearer to ours, so these figures may overstate our errors up to twofold.", "series": ["Crystals in Fm-3m with 2 Ag, 1 In and 1 X in the primitive cell: Hall coefficients", "Crystals in Fm-3m with 1 In, 1 Mg and 2 X in the primitive cell: Hall coefficients", "Crystals in Fm-3m with 2 Ag, 1 Mg and 1 X in the primitive cell: Hall coefficients"], "doubts": ["Some of these results are doubtful; see the notes after them."], "with_the_phonons'_scattering": {"method": "The linearised Boltzmann equation was solved at 295 K, at each functional's own 0 K lattice and without spin–orbit coupling, with harmonic phonons and their couplings from density-functional perturbation theory. It leaves out thermal expansion, anharmonicity, defects and all other scattering. The mean free path is ρλ over the resistivity, averaged over three axes.", "by_method": {"r²SCAN": {"Hall_coefficient_1e-10_m3_C": 1.43, "resistivity_uohm_cm": 6.04, "mean_free_path_nm": 20.0, "Hall_mobility_cm2_V_s": 24.0, "cell_lengths_A": [6.692, 6.692, 6.692]}, "PBEsol": {"Hall_coefficient_1e-10_m3_C": 1.22, "resistivity_uohm_cm": 6.33, "mean_free_path_nm": 18.7, "Hall_mobility_cm2_V_s": 19.0, "cell_lengths_A": [6.641, 6.641, 6.641]}}, "no_result": {"RPBE": "Its harmonic phonons have imaginary modes, of up to 0.62i meV, beside which the scattering has no converged value."}, "the_resistivity's_lab_check": "This method missed its lab check. At room temperature the main method differed from the measured phonon-limited resistivities of 10 compounds by a factor of 1.6 on average (7 too low). Studies of one compound can differ by 70%. It differed from 16 less certain values, most of which include defects' resistance, by a factor of 1.9 on average (15 too low)."}, "Hall_coefficient_at_295_K_for_assumed_scattering_1e-10_m3_C": {"r²SCAN": {"equal_mean_free_paths": 2.34, "equal_relaxation_times": 1.55}, "PBEsol": {"equal_mean_free_paths": 2.25, "equal_relaxation_times": 1.47}, "LAK": {"equal_mean_free_paths": 2.44, "equal_relaxation_times": 1.57}, "HSE06": {"equal_mean_free_paths": 2.38, "equal_relaxation_times": 1.55}, "r²SCAN with spin–orbit coupling": {"equal_mean_free_paths": 2.35, "equal_relaxation_times": 1.54}}, "its_mean_for_equal_paths": {"sign": "All 5 methods with a value have it positive, though they share that assumption.", "range_across_methods_1e-10_m3_C": 0.19, "as_percent_of_their_mean_size": 8.1}, "from_that_mean": {"r²SCAN": {"sign": "as of holes", "Hall_density_1e22_per_cm3": 2.67, "Hall_density_per_atom": 0.5, "Hall_mobility_for_each_nm_of_path_cm2_V_s": 1.93}, "PBEsol": {"sign": "as of holes", "Hall_density_1e22_per_cm3": 2.77, "Hall_density_per_atom": 0.519, "Hall_mobility_for_each_nm_of_path_cm2_V_s": 1.88}, "LAK": {"sign": "as of holes", "Hall_density_1e22_per_cm3": 2.55, "Hall_density_per_atom": 0.478, "Hall_mobility_for_each_nm_of_path_cm2_V_s": 2.0}, "HSE06": {"sign": "as of holes", "Hall_density_1e22_per_cm3": 2.62, "Hall_density_per_atom": 0.49, "Hall_mobility_for_each_nm_of_path_cm2_V_s": 1.96}, "r²SCAN with spin–orbit coupling": {"sign": "as of holes", "Hall_density_1e22_per_cm3": 2.65, "Hall_density_per_atom": 0.496, "Hall_mobility_for_each_nm_of_path_cm2_V_s": 1.94}}, "by_band_in_r²SCAN_for_equal_paths": {"about": "The bands near the Fermi level, upwards in energy, but for those with next to no part. Two that a screw axis sticks together on a face of the zone count as one.", "bands": [{"percent_of_the_conductivity": 8.5, "part_of_the_mean_Hall_coefficient_1e-10_m3_C": 0.569}, {"percent_of_the_conductivity": 40.2, "part_of_the_mean_Hall_coefficient_1e-10_m3_C": 1.44}, {"percent_of_the_conductivity": 51.3, "part_of_the_mean_Hall_coefficient_1e-10_m3_C": 0.323}]}, "magnetoresistance": {"about": "The rise of the resistivity in a field, in % and to no finer than 0.001, for equal paths. It depends only on the field times the path. A mean is over fields and currents along x, y and z. These values have no lab check.", "transverse_mean": {"r²SCAN": {"100 T nm": 1.2, "1000 T nm": 26.0}, "PBEsol": {"100 T nm": 1.3, "1000 T nm": 27.0}, "LAK": {"100 T nm": 1.1, "1000 T nm": 25.0}, "HSE06": {"100 T nm": 1.1, "1000 T nm": 26.0}, "r²SCAN with spin–orbit coupling": {"100 T nm": 1.1, "1000 T nm": 26.0}}, "longitudinal_mean": {"r²SCAN": {"100 T nm": 0.58, "1000 T nm": 17.0}, "PBEsol": {"100 T nm": 0.69, "1000 T nm": 18.0}, "LAK": {"100 T nm": 0.49, "1000 T nm": 16.0}, "HSE06": {"100 T nm": 0.55, "1000 T nm": 17.0}, "r²SCAN with spin–orbit coupling": {"100 T nm": 0.54, "1000 T nm": 17.0}}}, "Fermi_surface": {"r²SCAN": {"rho_lambda_1e-16_ohm_m2": 12.1, "mean_speed_1e5_m_s": 14.7, "ballistic_conductance_1e15_S_m2": {"(001)": 0.618, "(110)": 0.61, "(111)": 0.635}}, "PBEsol": {"rho_lambda_1e-16_ohm_m2": 12.0, "mean_speed_1e5_m_s": 14.0, "ballistic_conductance_1e15_S_m2": {"(001)": 0.627, "(110)": 0.615, "(111)": 0.638}}, "LAK": {"rho_lambda_1e-16_ohm_m2": 12.3, "mean_speed_1e5_m_s": 14.8, "ballistic_conductance_1e15_S_m2": {"(001)": 0.605, "(110)": 0.602, "(111)": 0.63}}, "HSE06": {"rho_lambda_1e-16_ohm_m2": 12.2, "mean_speed_1e5_m_s": 15.8, "ballistic_conductance_1e15_S_m2": {"(001)": 0.612, "(110)": 0.606, "(111)": 0.632}}, "r²SCAN with spin–orbit coupling": {"rho_lambda_1e-16_ohm_m2": 12.2, "mean_speed_1e5_m_s": 14.5, "ballistic_conductance_1e15_S_m2": {"(001)": 0.614, "(110)": 0.607, "(111)": 0.632}}}, "at_0_K": {"Hall_coefficient_1e-10_m3_C": {"r²SCAN": {"equal_mean_free_paths": 2.33, "equal_relaxation_times": 1.55}}, "largest_change_of_a_component_with_finer_meshes_and_sheets_in_r²SCAN": {"equal_mean_free_paths": {"1e-10_m3_C": 0.001, "percent_of_the_largest_component": 0.0}, "equal_relaxation_times": {"1e-10_m3_C": 0.002, "percent_of_the_largest_component": 0.1}}}, "copper_calculated_likewise": {"Hall_coefficient_at_295_K_1e-10_m3_C": {"with_the_phonons'_scattering": {"r²SCAN": -0.399, "PBEsol": -0.389, "RPBE": -0.477}, "equal_mean_free_paths": {"r²SCAN": -0.357, "PBEsol": -0.358, "LAK": -0.35, "HSE06": -0.375}, "equal_relaxation_times": {"r²SCAN": -0.452, "PBEsol": -0.453, "LAK": -0.444, "HSE06": -0.472}}, "transverse_magnetoresistance_at_100_T_nm_percent": {"r²SCAN": 0.027, "PBEsol": 0.027, "LAK": 0.027, "HSE06": 0.028}}, "structure_in_r²SCAN": {"conventional_cell": {"lengths_A": [6.6918, 6.6918, 6.6918], "angles_deg": [90.0, 90.0, 90.0]}, "primitive_vectors_A": [[0.0, 3.3459, 3.3459], [3.3459, 0.0, 3.3459], [3.3459, 3.3459, 0.0]], "fractional_sites": [["Mg", 0.0, 0.0, 0.0], ["Ag", 0.25, 0.25, 0.25], ["Ag", 0.75, 0.75, 0.75], ["In", 0.5, 0.5, 0.5]]}, "notes_on_the_results": {"doubts": ["Its lattice has imaginary harmonic phonons at 295 K in RPBE, of up to 0.62i meV. Whether the real crystal keeps this structure wasn't calculated. In RPBE the program warned that its phonons hadn't converged with their meshes."]}, "run_times": ["r²SCAN relaxation of the crystal, with a search for lower electronic states, in our DFT code (4 atoms): 56 s on 32 vCPUs (AMD EPYC).", "r²SCAN Fermi sheets at 295 K, with their orbits in a magnetic field, in our DFT code, in which at least one calculation stopped for want of memory: 113 s on 16 vCPUs (Intel Xeon).", "r²SCAN Fermi sheets at 295 K, with their orbits in a magnetic field, in our DFT code (4 atoms): 46 s on 16 vCPUs (AMD EPYC).", "r²SCAN Fermi sheets at 0 K, with their orbits in a magnetic field, in our DFT code, 2 runs (4 atoms): 38 to 39 s each on 16 vCPUs (AMD EPYC, Intel Xeon).", "PBEsol Fermi sheets at 295 K, with their orbits in a magnetic field, in our DFT code (4 atoms): 77 s on 16 vCPUs (AMD EPYC).", "LAK Fermi sheets at 295 K, with their orbits in a magnetic field, in our DFT code (4 atoms): 78 s on 16 vCPUs (Intel Xeon).", "HSE06 Fermi sheets at 295 K, with their orbits in a magnetic field, in our DFT code (4 atoms): 99 s on 16 vCPUs (Intel Xeon).", "r²SCAN with spin–orbit coupling Fermi sheets at 295 K, with their orbits in a magnetic field, in our DFT code, in which at least one calculation stopped for want of memory: 25 s on 16 vCPUs (AMD EPYC).", "r²SCAN with spin–orbit coupling Fermi sheets at 295 K, with their orbits in a magnetic field, in our DFT code (4 atoms): 33 s on 16 vCPUs (Intel Xeon).", "r²SCAN phonons and their Hall coefficient, in our DFT code (4 atoms): 1,092 s on 32 vCPUs (AMD EPYC 9755).", "PBEsol relaxation of the crystal, with a search for lower electronic states, in our DFT code (4 atoms): 35 s on 32 vCPUs (Intel Xeon).", "PBEsol phonons and their Hall coefficient, in our DFT code (4 atoms): 608 s on 32 vCPUs (Intel Xeon).", "RPBE relaxation of the crystal, with a search for lower electronic states, in our DFT code (4 atoms): 24 s on 32 vCPUs (AMD EPYC).", "RPBE phonons and their Hall coefficient, in our DFT code (4 atoms): 641 s on 32 vCPUs (Intel Xeon).", "r²SCAN Fermi sheets at 295 K, for the sum over their triangles, in our DFT code (4 atoms): 61 s on 16 vCPUs (Intel Xeon).", "r²SCAN with spin–orbit coupling Fermi sheets at 295 K, for the sum over their triangles, in our DFT code (4 atoms): 19 s on 16 vCPUs (AMD EPYC)."]}